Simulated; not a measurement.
{"compound": "Cd(Me)2", "formula": "C2H6Cd", "g_per_mol": 142.5, "ligands_with_charges_guessed_from_their_bond_lengths": {"Me": "[CH3-], bound by 1 C"}, "crystal": "The start is a measured structure (at 150 K, Hanke et al., 2016, doi:10.1039/C6CC05851E; COD 7119153). As it's used here, it's in P2_1/c and is made of molecules, with 4 C2H6Cd in a primitive cell.", "method": "Plane-wave PAW DFT in VASP 6.6.1, at 520 eV, without spin–orbit coupling. rev-vdW-DF2 relaxed the crystal, with its cell and in its starting symmetry unless a mode at Γ proved clearly unstable, and the free molecule. r²SCAN-D4, r²SCAN+rVV10 and, in all but the dearest crystals, PBE0-D4 are single points on those structures. The compound is taken to stay this crystal and to evaporate whole: melting, other crystal forms, the loss of a ligand and decomposition weren't calculated, so a value doesn't show that it can be sublimed. Each molecule is in a cube that keeps it over 9 Å from its images, with a dipole correction. The crystal's k-mesh is 2×2×2 for its energies, in a primitive cell of 7.2×7.7×7.8 Å. PBE0's exact exchange is cut off at 7 Å in both phases. No larger or smaller molecule was tried in the vapour. Every method shares rev-vdW-DF2's harmonic vibrations. The crystal has no thermal expansion or disorder, which overstates the entropy of sublimation and the pressure. The gas is ideal, with one conformer and any mirror image. Above its melting point the real pressure is the liquid's, which is lower. The vibrations come from finite differences, of 0.007 Å in the gas and 0.015 Å in the crystal, in a cell of 144 atoms at one k-point, with Phonopy and no dipole–dipole correction. Imaginary modes count as real, and none as under 8 cm⁻¹. By our own approximation, each group that can turn has a weak further spring, so that its entropy tends to a free rotor's and doesn't grow without limit.", "known_errors": ["In a check against measurements, rev-vdW-DF2 met our marks for enthalpies and temperatures, but missed our mark for changes between like compounds. They're mostly halides, carbonyls, cyclopentadienyls and β-diketonates, with no amide or alkoxide. Some vibrations, single points and gases' shapes were redone after its first scores.", "On 69 measured crystals the enthalpy's mean error was 13% in rev-vdW-DF2, 13% in r²SCAN-D4, 19% in r²SCAN+rVV10 and 11% in PBE0-D4, with biases of +8%, +3%, +17% and +3%. Part of that is the measurements', as two of one compound differ by 13% on average, in the 39 that have several. In rev-vdW-DF2 the change between 92 like pairs was off by 14 kJ/mol (81% of its mean size), with the right sign in 40 of the 53 changes of 10 kJ/mol or more.", "On 29, the kelvins at which a measured pressure is reached were off by 8%, 12%, 8% and 12%, in that order of methods, and the pressures by a mean 1.0, 1.6, 1.0 and 1.7 powers of ten. For the 16 metal-organics, hypothetical packings included, log10 of the calculated pressure over the measured one averaged +1.2, +1.9, +0.1 and +2.4, and 9 M(acac)3's entropies of sublimation were 12 to 20% too high, which r²SCAN+rVV10's high enthalpies offset.", "Hypothetical packings were off by 24% in 25 enthalpies and 15% in 6 temperatures, in rev-vdW-DF2. The worst temperature, ZrBr4's, was off by -44%.", "A second DFT program, our DFT code, repeated 44 early crystals' static energies on the same structures. It differed by a mean 1.5% in r²SCAN+rVV10, but was always lower in rev-vdW-DF2: by 4 to 7% for compounds with carbon, and by up to 18% for halides.", "In small crystals, 680 eV (six tested) or finer grids (five) moved the static energies by 0.6% at most. Another 3 Å on the least vacuum and the mesh's least repeat (eleven) moved them by up to 0.3%, or 2% in SbI3. A larger cell for the vibrations moved six crystals' entropies by up to 1.6%, and their lowest optical modes by up to 7%, but in 39 whose first cell had forces of over 0.04 eV/Å it moved the entropy by up to 6%, and in 17 of those a low mode by 10 to 58%. ", "For a random 30 early molecules of over 35 atoms, a longer search of the gas's shapes, from another seed, gained at most 0.6 kJ/mol (0.3% of the static energy). "], "spin": {"net_unpaired_electrons": "0", "about": "No other spin of the crystal's own molecule was calculated."}, "sublimation": [{"change": "Cd(Me)2, crystal → Cd(Me)2, gas", "static_energy_kJ_per_mol": {"rev-vdW-DF2": 48.7, "r²SCAN-D4": 59.5, "r²SCAN+rVV10": 64.9, "PBE0-D4": 53.4, "range": "16.2 kJ/mol, 29% of their mean size"}, "enthalpy_at_298_K_kJ_per_mol": {"rev-vdW-DF2": 43.7, "r²SCAN-D4": 54.5, "r²SCAN+rVV10": 59.9, "PBE0-D4": 48.4, "range": "16.2 kJ/mol, 31% of their mean size"}, "entropy_at_298_K_and_1_bar_J_per_mol_K": 151, "zero_point_change_kJ_per_mol": -2.8}], "vapour_pressure_over_the_crystal": {"°C": [-100, -50, 0, 25], "log10_Pa": {"r²SCAN-D4": [-3.7, 0.1, 2.4, 3.3], "r²SCAN+rVV10": [-5.4, -1.2, 1.4, 2.4], "PBE0-D4": [-1.9, 1.5, 3.6, 4.4]}, "K_at_which_it_is_133_Pa_(1_Torr)": {"rev-vdW-DF2": 213, "r²SCAN-D4": 265, "r²SCAN+rVV10": 291, "PBE0-D4": 236, "range": "78 K, 31% of their mean size"}}, "parts_of_the_first_static_energy_kJ_per_mol": {"parting_the_rigid_molecules_in_rev-vdW-DF2": 49.2, "their_relaxing_in_the_gas_in_rev-vdW-DF2": -0.5, "the_D4_term_of_r²SCAN-D4": 23.0, "the_D4_term_of_PBE0-D4": 46.8}, "in_rev-vdW-DF2": {"mean_bonds_Å": {"measured": {"Cd–C": 2.132}, "relaxed_crystal": {"Cd–C": 2.145}, "gas": {"Cd–C": 2.131}}, "crystal": {"density_g_per_cm3": 2.452, "short_contacts_between_molecules_Å": {"H···H": 2.43, "C···C": 3.71, "C···H": 3.17, "Cd···Cd": 3.72}, "lowest_optical_modes_at_Γ_cm-1": "23 25 33 38 53 55 55 56 57 65 67 84", "space_group": "P2_1/c", "hall_symbol": "-P 2ybc", "cell_Å_and_degrees": [7.235, 7.695, 7.845, 90.0, 117.897, 90.0], "fractional_sites": "Cd 0.7365 0.8846 0.5235; C 0.9467 0.0807 0.7062; C 0.5257 0.6884 0.3423; H 0.9140 0.1093 0.8271; H 0.1086 0.0331 0.7644; H 0.9273 0.2008 0.6230; H 0.4207 0.6470 0.4004; H 0.6171 0.5751 0.3391; H 0.4314 0.7387 0.1952"}, "gas": {"Cd(Me)2": {"search": "The learned potential OrbMol-v2 relaxed 16 shaken starts, with any groups turned, and no other isomer tried. DFT relaxed the shape that it has in the crystal's start, and the potential's lowest. They ended within 0.3 kJ/mol.", "ligand_atoms_at_bonding_distance": "Cd has 2 C", "dipole_D": 0.0, "symmetry_within_0.3_Å": {"symmetry_number": 6}, "structure_Å": "Cd 0.000 0.000 0.000; C -1.180 1.332 1.172; C 1.180 -1.332 -1.172; H -1.381 0.894 2.160; H -0.653 2.286 1.312; H -2.139 1.530 0.674; H 1.401 -2.246 -0.604; H 2.130 -0.854 -1.452; H 0.643 -1.610 -2.090"}}}, "doubts": ["Some of these results are doubtful; see the notes after them."], "notes_on_the_results": {"doubts": ["Free Cd(Me)2 has 1 mode under 15 cm⁻¹ in size. Unless it's only a group's turning, such a mode swings too far in the harmonic model, and each may overstate the pressure two to four times."]}, "run_times": ["r²SCAN single point on a molecule, to choose its spin, in VASP (9 atoms): 31 s on 16 vCPUs (AMD EPYC).", "rev-vdW-DF2 relaxation of a crystal and its cell in VASP (36 atoms): 115 s on 16 vCPUs (Intel Xeon).", "rev-vdW-DF2 force constants of a crystal by finite differences in VASP (144 atoms): 2,608 s on 16 vCPUs (AMD EPYC).", "phonons and free energies from the force constants, in Phonopy (36 atoms): 2 s on 4 vCPUs (AMD EPYC).", "single points on a crystal, up to r²SCAN+rVV10, in VASP (36 atoms): 63 s on 16 vCPUs (AMD EPYC).", "single points on a crystal, up to PBE0, in VASP (36 atoms): 208 s on 16 vCPUs (AMD EPYC).", "rev-vdW-DF2 single point on a molecule in its crystal's shape, in VASP (9 atoms): 60 s on 16 vCPUs (AMD EPYC).", "a search of a molecule's shapes, with the learned potential OrbMol-v2 (9 atoms): 15 s on 8 vCPUs (AMD EPYC).", "rev-vdW-DF2 relaxation of a molecule in VASP, 2 runs (9 atoms): 119 to 151 s each on 16 vCPUs (AMD EPYC, Intel Xeon).", "rev-vdW-DF2 force constants of a molecule by finite differences in VASP (9 atoms): 510 s on 16 vCPUs (Intel Xeon).", "single points on a molecule, up to r²SCAN+rVV10, in VASP (9 atoms): 111 s on 16 vCPUs (AMD EPYC).", "single points on a molecule, up to PBE0, in VASP (9 atoms): 62 s on 16 vCPUs (Intel Xeon)."]}